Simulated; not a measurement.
{"formula": "CrSiO2", "space_group": "P2/c", "property": "magnetic moments under pressure", "method": {"name": "r²SCAN+U (U = 1 eV on Cr), from cells of slightly less and more volume with the shape and atoms relaxed, at 0 K", "program": "dft", "known_error": "In our tests of r²SCAN on three strongly magnetic metals, the net moment's fall with pressure was within 12% of the measured one in two of them, but three times too small in YFe₂, and in 29 crystals whose d ln m/d ln V was 1 or more, another meta-GGA found no magnetic order in half, and typically differed by a factor of two in the rest."}, "notes": ["The remaining notes are on the crystal's structure and ground state.", "r²SCAN+U can choose the wrong magnetic order, or give one to a crystal that really has none."], "caution": "The crystal's structure or ground state is in some doubt; see the notes after the results.", "values": {"log_moment_slope_with_log_volume": 0.26, "hydrostatic_bulk_modulus_GPa": 148}, "structure": {"cell": {"a": 6.19, "b": 2.861, "c": 5.015, "beta": 105.98}, "sites": [["Cr", "2e", 0, 0.2321, 0.25], ["Si", "2f", 0.5, 0.6565, 0.25], ["O", "4g", 0.1807, 0.2725, 0.6424]], "relaxed_in": "r²SCAN+U (U = 1 eV on Cr)", "starting_structure": "a calculated one from the Alexandria database"}, "ground_state": {"method": "r²SCAN+U", "program": "dft", "energy_above_hull_meV_per_atom": 615, "magnetic_order": "antiferromagnetic"}, "notes_on_the_results": {"notes": ["With 2% less and more volume (steps of 0.02 in ln V), and the shape and atoms relaxed, in the same magnetic order, the pressure changes by +3.06 and −2.85 GPa, which is a bulk modulus of 148 GPa. Each 1% of volume changes a by 0.20%, b by 0.44% and c by 0.37%, and the angles too.", "The integral of the spin density's size, which is 0.76 μB per atom, changes by −0.54% when squeezed and by +0.50% when stretched, so d ln m/d ln V is 0.26.", "The remaining notes are on the crystal's structure and ground state.", "The crystal's relaxation began in space group R-3m with 4 atoms in the primitive cell, and didn't keep that symmetry.", "The lowest calculated mixture of competing phases rests on the fitted energy of Cr, with which that metal's compounds are usually off by 0.1 eV for each of its atoms, and seldom by over 0.3. Alloys and other metal-rich compounds of Cr are left out in r²SCAN+U, and one of them might lower the mixture.", "The crystal comes out as a metal with its U, which suits insulators: a U favours moments, and an order of charges or orbitals that would open a gap can be missed."]}, "run_times": {"this_property": ["r²SCAN+U relaxation in a fixed cell, 7 runs (16 atoms, 480 k-points, spin-polarised): from 29 s (2 steps) to 58 s (4 steps) on 16 vCPUs (AMD EPYC), summing to 4.8 min."]}}